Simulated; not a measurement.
{"formula": "Ba6ZrO8", "space_group": "Fm-3m", "property": "large polarons", "method": {"name": "r²SCAN, by Fröhlich's model and Feynman's solution of it, from the band masses, the Born charges and the vibrations at Γ", "program": "dft", "known_error": "In our tests on six simple semiconductors and halides, the electrons' coupling lay within 20% of the value that follows from measurements in five (listed by Devreese, arXiv:cond-mat/0004497) and was half of it in CuCl (whose measured phonon we took from memory), and holes, edges of d or f bands and compounds of Pb, Bi or Po weren't tested."}, "notes": ["Masses are in electron masses, at the polar phonons' energy from each band edge, and α is the Fröhlich coupling. The model leaves out short-range forces, which can trap a carrier whatever its α.", "The remaining notes are on the crystal's structure and ground state.", "The gap in r²SCAN is typically 20 to 30% too narrow, by our tests."], "structure": {"cell": {"a": 10.775}, "sites": [["Ba", "24d", 0, 0.25, 0.25], ["Zr", "4a", 0, 0, 0], ["O", "8c", 0.25, 0.25, 0.25], ["O", "24e", 0.2005, 0, 0]], "relaxed_in": "r²SCAN", "starting_structure": "a calculated one from the Materials Project"}, "values": {"electron_frohlich_coupling": 3.08, "electron_polaron_binding_meV": 173, "electron_polaron_mass_m_e": 1.3, "hole_frohlich_coupling": null, "hole_polaron_binding_meV": null, "hole_polaron_mass_m_e": null, "mean_longitudinal_polar_phonon_meV": 54}, "ground_state": {"method": "r²SCAN", "program": "dft", "energy_above_hull_meV_per_atom": 57, "magnetic_order": "none"}, "notes_on_the_results": {"notes": ["ε∞ is 3.67 and ε₀ is 23.8, and 1/ε∞ − 1/ε₀, as a mean over directions, is 0.230. The longitudinal polar modes that screen most lie between 29 and 59 meV.", "Electrons, at Γ: the conductivity mass is 0.69, and α uses ⟨√m⟩² = 0.69. Summed over the polar modes, α is 3.08, and with a mean phonon of 54 meV the length √(ħ/2mω) is 10.1 Å. The polaron is bound by 173 meV, and its mass is 1.3.", "Holes, at Γ: the conductivity mass is 1.6, and α uses ⟨√m⟩² = 1.5, over 3 bands. Summed over the polar modes, α is 4.51, and with a mean phonon of 54 meV the length √(ħ/2mω) is 6.9 Å. The polaron is bound by 259 meV, and its mass is 5.2. The bands' mixing, which is left out, would make the polaron heavier. By direction and band, the masses run from about 0.49 to 3.0 or more, so one mass stands for them only roughly. None of these numbers for the holes counts as a value, since in r²SCAN another valley at X, or a flat stretch of the band, lies within 0.05 eV of their edge, and the model leaves that out."]}, "run_times": {"this_property": ["r²SCAN DFPT Γ-point phonons, permittivity and Born charges with their ground state (15 atoms, 3×3×3 k-mesh, further k-points of its own for the field's response): 20 s on 16 vCPUs (AMD EPYC).", "r²SCAN single point with band energies, 3 runs (15 atoms, 3×3×3 k-mesh): from 7 s (bands at 3 k-points) to 17 s (bands at 49 k-points) on 4 vCPUs (AMD EPYC), summing to 31 s.", "Together these used 7.4 vCPU-minutes."]}}